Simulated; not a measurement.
{"formula": "La2NiPd3Ga4", "space_group": "P-4m2", "property": "optical response and colour of a metal", "method": {"name": "r²SCAN", "program": "dft", "known_error": "In our tests on 21 metals, its reflectance near 633 nm missed the measured one by 4 percentage points in the median, but by 19 to 28 in copper, TiN and AuAl₂, and in an earlier test by 38 in VN."}, "notes": ["The spectrum is that of independent particles, without local fields or spin–orbit coupling. The free electrons' damping isn't calculated, but taken as 0.1 eV. The transitions between bands are smeared by 0.1 eV, and their lifetimes, which would smooth peaks and dips, are left out.", "A reflectance is a flat surface's at normal incidence, and the colour is that of its mirror reflection in daylight. They and ε are means over polarisations. The film is free-standing and has that mean ε, and the sunlight is AM1.5G. The sphere is far smaller than the wavelength, and a value for a range is a mean over photon energy.", "r²SCAN misplaces the f levels of La, so the transitions from or to them are unreliable.", "The lowest plasmon is taken as the first energy at which ε₁ rises through zero with an ε₂ under 2, or under 5 if that zero is sharp. The strongest peak of energy loss can lie far higher. Over 8 eV ε₁ often grazes zero, so the plasmon can be many eV wide, and another zero could have counted. Its energy hasn't been tested against measurement."], "structure": {"cell": {"a": 4.407, "c": 9.853}, "sites": [["La", "2g", 0, 0.5, 0.2438], ["Ni", "1a", 0, 0, 0], ["Pd", "1b", 0.5, 0.5, 0], ["Pd", "2g", 0, 0.5, 0.6315], ["Ga", "1c", 0.5, 0.5, 0.5], ["Ga", "1d", 0, 0, 0.5], ["Ga", "2g", 0, 0.5, 0.8864]], "relaxed_in": "r²SCAN", "starting_structure": "a calculated one from the Alexandria database"}, "values": {"unscreened_plasma_energy_of_free_electrons_eV": 4.25, "least_unscreened_plasma_energy_over_polarisations_eV": 2.82, "polarisation_of_plasmon_and_onset": "across c", "lowest_plasmon_eV": 12.63, "interband_onset_eV": null, "reflectance_percent": {"450 nm": 49, "550 nm": 56, "633 nm": 63, "650 nm": 63}, "permittivity_at_633_nm": {"ε1": -8.6, "ε2": 14}, "interband_ε2": {"0.5 eV": 91, "0.75 eV": 56, "1 eV": 37, "1.25 eV": 26, "1.5 eV": 18, "2 eV": 13, "3 eV": 8.0, "5 eV": 6.2}, "plasmonic_quality_−ε1/ε2_at_633_nm": 0.63, "colour_CIELAB": {"L*": 80, "a*": 2, "b*": 8, "C*": 8}, "sunlight_absorbed_by_an_opaque_piece_percent": 35, "daylight_through_a_10_nm_film_percent": 35, "width_of_hyperbolic_range_eV": 0.0, "absorption_of_a_small_sphere_in_water_um2_per_um3": {"400 to 700 nm": 26, "700 to 1350 nm": 5.1}, "mean_interband_ε2_from_800_to_2500_nm": 42}, "ground_state": {"method": "r²SCAN", "program": "dft", "energy_above_hull_meV_per_atom": 16, "magnetic_order": "none"}, "notes_on_the_results": {"notes": ["The free electrons' plasma energy is 4.25 eV (4.8 across c and 2.8 along c). The plasmon is given for light polarised across c, where the crystal conducts best. That polarisation's ε₁ first rises through zero at 3.71 eV, but with an ε₂ of 6.5 that is too damped to count as a plasmon. The lowest zero that is sharp, or has little loss, is the plasmon at 12.63 eV.", "Up to 8 eV, the mean ε₂ of the transitions between bands has a local peak of 8.5 at 4.3 eV. For light polarised across c, the ε₂ of the transitions between bands is already over 1 at 0.3 eV, the lowest energy that is looked at, so no onset is given. A clear window, in which it stays under 1 just above the plasmon, is looked for only where the plasmon lies under 5 eV.", "At 633 nm, depending on the polarisation, it reflects 65% across c and 58% along c, a contrast of 7 points.", "The absorption of a small sphere of it in water has no strong, clear peak between 0.5 and 5 eV, but rises to 72 μm² per μm³ by 5 eV. The sphere's plasmon needs ε₁ near −3.5 and a small ε₂.", "From 5.28 eV to 5.83 eV, ε₁ is negative for one polarisation and positive for another, and that is the widest of several such stretches. But to count as hyperbolic it has to be larger in size than ε₂ in both, and no such range is 0.05 eV wide. Within that stretch it comes nearest at 5.52 eV, where ε is 0.55 + 5.7i across c and −1.8 + 6.0i along c."]}, "run_times": {"this_property": ["r²SCAN single point with independent-particle optics (10 atoms, 294 k-points, 147-point k-mesh for the optics, 178 bands, k·p interpolation between the k-points): 2.1 min on 4 vCPUs (AMD EPYC)."]}}